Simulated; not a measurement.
{"formula": "K2CaZnAs2", "space_group": "Ibam", "property": "Bader charges", "method": {"name": "r²SCAN+rVV10, with Bader's analysis of the density", "program": "our DFT code", "known_error": "In our tests on over 100 crystals, our DFT code's and VASP's mean charges of an element differed by 0.01 e in the median, and by about 0.3 e at most, in perchlorates, where our DFT code's match a calculation with all the electrons."}, "notes": ["A Bader charge is not an oxidation state: in a salt it's usually smaller, and in an alloy it also counts how the atoms share the space.", "Our own script averages the atoms' charges, and gives any maximum of the density on a bond between two like atoms of a non-metal or metalloid to those atoms.", "The remaining notes are on the crystal's structure and ground state.", "The gap in r²SCAN+rVV10 is typically 20 to 30% too narrow, by our tests."], "structure": {"cell": {"a": 6.68, "b": 14.918, "c": 6.745}, "sites": [["K", "8j", 0.2234, 0.3203, 0], ["Ca", "4a", 0, 0, 0.25], ["Zn", "4b", 0.5, 0, 0.25], ["As", "8j", 0.2197, 0.5933, 0]], "relaxed_in": "r²SCAN+rVV10", "starting_structure": "a calculated one from the Alexandria database"}, "values": {"mean_charges_e": {"K": 0.75, "Ca": 1.33, "Zn": 0.45, "As": -1.64}, "mean_basin_volumes_Å3": {"K": 24.0, "Ca": 15.1, "Zn": 16.8, "As": 44.1}}, "ground_state": {"method": "r²SCAN+rVV10", "program": "our DFT code", "energy_above_hull_meV_per_atom": 37, "magnetic_order": "none"}, "run_times": {"this_property": ["Our DFT code, r²SCAN+rVV10 single point with Bader charges (12 atoms, 120 k-points): 81 s on 4 vCPUs (Intel Xeon)."]}}